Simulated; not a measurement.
{"film": "amorphous In–Zn oxide (In:Zn = 1:2)", "defect": "one added H", "series": "Added H atoms in amorphous In–Zn oxide (In:Zn = 1:2), from site to site", "method": "Plane-wave PAW DFT in our DFT code, at the one k-point (¼, ¼, ¼) and at the film's own fixed lattice. r²SCAN found the structures, with the middle of a smooth cutoff at 330 eV in the searches and then at 540 eV. HSE06, DD-PBE0 and HISS are single points at those structures, at 510 eV. DD-PBE0 has 1/ε∞ = 0.249 of exact exchange, by the film's calculated ε∞, and HISS is a double range-separated hybrid. An even number of electrons was relaxed without spin, and then tested for a lower magnetic state in r²SCAN, but in the hybrids only at saddles with a narrow gap. \"HSE06, relaxed\" is no single point, but has each structure converged again in HSE06. At each charge DFT relaxed starting structures about the site, and for a full shell that stayed there a learned potential proposed more. The lowest form at the site was taken, which needn't be the lowest in the cell. Where hops were searched, it then settled, step by step, into any lower minimum that it reaches with its electrons kept, either over less than 0.2 eV or, if that minimum is no hop away, by a way no higher than its lowest hop. Values are for the settled form unless they say otherwise. H was searched throughout one sphere, of radius 3.5 Å about an O, so its forms lie at different places. At +1 it's a hydroxyl. At −1 it was searched as H⁻ on metal, and separately as a hydroxyl beside two electrons that metals trap within 4.2 Å of the H, and a level takes the lower of those in each method unless it says otherwise. That second search mostly began by drawing two metals together as the O between them made way. It had no learned potential, hops or settling, so how fast its form arises is unknown, and charge 0 wasn't started from it. A hop moves an O or H by over 1.5 Å to another site, or changes what an H is bonded to. It keeps any trapped electrons at every minimum and saddle on its way, and in r²SCAN has a barrier back of at least 0.15 eV. Its barrier is r²SCAN's highest saddle over the start, with no zero-point energy or correction for images. Where it has several, those within 0.1 eV of that one were tested too, and some lower ones, as where its prefactor is large. Its rate adds the waiting time over any of them that lengthens the wait by a quarter or more in some method. An untested one may still be the slowest. A rate is along that one way, and counts no time in any minimum but the start. A hop's end may fall further. A single hop may be undone, so these aren't the activation energies of diffusion. Climbing-image nudged elastic bands (NEBs) ran towards the likeliest neighbouring minima. A saddle was sought at each hump, and any that converged was relaxed down both sides, until saddles, or NEBs with no hump, joined the two ends, or a few rounds had run. The lowest hops found are given, with each sort of end in turn. Rates are from harmonic transition-state theory with quantum modes and no thermal expansion, times Skodje and Truhlar's tunnelling factor for a parabolic barrier. A prefactor is one saddle's rate divided by exp(−barrier/kT), so it includes the zero-point energy, which the barrier leaves out. Every method's rate has r²SCAN's prefactor, in which any other mode within 15 cm⁻¹ of zero counts as 15. The modes are the whole cell's, at the lower cutoff. Structures and charges are r²SCAN's. In, Ga and Zn count as bonded to O within 2.65, 2.35 and 2.5 Å, and to H within 2.45, 2.2 and 2.25. A bond to O is broken or made if it passes that by 0.15 Å on both sides. Coordinates are in Å from the O, the vacant site, the H or the middle of two H.", "film's_making": "The film is modelled by 7 cubic, periodic and stoichiometric cells of 156 atoms, with no surface and no hydrogen of their own. A learned potential cooled each from a melt, at 10 K/ps from 1,900 to 700 K, at no pressure. 1 more of this film's cells was dropped for beginning to crystallise. r²SCAN relaxed the cells to zero pressure, though a cube keeps a shear stress of about 1 GPa, and aged them: it put a vacancy (neutral, and +2) or a proton at each O, or a hydride beside each metal atom, relaxed, undid that and relaxed again, and kept any form that was over 0.04 eV lower with no O–O or metal–metal bond. A wider search can still find lower ones. A sputtered or ALD film isn't made so, and its structure may differ.", "known_errors": "At 34 sites r²SCAN's search was repeated with twice the effort and another seed. Of their 50 lowest barriers, 37 stayed within 0.05 eV. The rest moved by a median of 24%, and three several-fold, mostly as the defect began in another form. At the full cutoff and with opposite finite differences, 12 hops' r²SCAN prefactors moved by 0.08 of a decade (root mean square; 20%), but the harmonic approximation itself wasn't tested. Converged again in cells eight times as large, in r²SCAN at the lower cutoff, 61 barriers moved by 0.10 eV (root mean square; 12% of their mean), and most where the defect rearranges the film widely. Nine more had saddles whose filled level lay over r²SCAN's conduction edge or within 0.3 eV of it, and at least four of those ionised. Even with their electrons kept at the defect, the nine fell by 25% on average (17% in HSE06 at those structures), and two by over 75%. At the same structures, 31 r²SCAN barriers differed in VASP by 0.05 eV (root mean square; 6%). Against the RPA at the same structures, 36 barriers of defects with H were on average 12% lower in r²SCAN, and 7 to 8% in HSE06 and DD-PBE0, while HISS's scattered by 12%. For 24 of bare vacancies, the root mean square difference was 5% in HSE06 and DD-PBE0, 10% in r²SCAN and 14% in HISS. ", "lab_check": "We found no measurement of single hops in a film, or of H⁻'s, so only H⁺'s long-range diffusion was tested. For H⁺ in crystalline In₂O₃, HSE06's diffusivity at 450 °C was 6 times the measured one, within our bar of 30 times, but its activation energy was 44% (0.21 eV) too high, which misses our bar of 25%. In amorphous InGaZnO₄, HSE06's diffusivity (a geometric mean of eight cells) was off from four measured ones by a factor of 12 (from the logarithms' root mean square), within the bar of 30, being about 12 times too low at 100 °C and 19 times too high at 400. Its activation energy was 54% (0.44 eV) over the slope through those four, which misses the bar of 25%, and the other methods' were 46 to 68% over. The search was widened after the first comparison, in which HSE06 had a factor of 14 and 61%. The four are from one study, by way of a later paper's figure, of films rich in H whose ratio we took to be 1:1:1, and don't lie on one line: deuterium's slope up to 200 °C is 0.89 eV, and H's from 300 °C is 1.29. In crystalline ZnO, where we set no bar as measured slopes disagree, HSE06's diffusivity at 300 °C was about 85 times two measured ones, which traps may lower. Models of films' anneals and transistors' drift that were built on like calculations have missed their tests against measurements.", "cell": {"atoms": "In24 Zn48 O84", "side_Å": 12.46, "film's_density_g/cm³": 6.17}, "site": "cell 1, site 98, an O that was chosen at random, apart from its cell's others", "charges": [{"charge": "+1", "start": {"hydrogen_is": "a hydroxyl", "hydrogen": [{"nearest_O_Å": 0.98, "next_O_Å": 1.81, "between_those_O_Å": 2.73, "nearest_O's_metals": "In at 2.09 Å (5 O), In at 2.17 Å (6 O)", "Bader_charge_e": 0.61}]}, "search": "14 relaxations at neighbouring places, 23 NEBs and 27 saddles", "hops": [{"hop": "the proton moves to another O", "found_by": "the search from cell 1, site 143, which reached this same start", "saddles_on_the_way": 1, "H_moves_Å": [2.98], "film's_change": {"furthest_move": "O by 0.44 Å", "bonds_made": "1 Zn–O"}, "saddle": {"its_unstable_mode_moves_most": "H", "hydrogen": [{"nearest_O_Å": 0.971, "next_O_Å": 2.04, "between_those_O_Å": 3.0, "nearest_O's_metals": "Zn at 1.99 Å (5 O), In at 2.10 Å (5 O)", "Bader_charge_e": 0.59}], "atoms_within_3.5_Å_of_the_moving_H_xyz": "H 0.00 0.00 0.00; O 0.30 -0.69 -0.62; O -0.80 1.66 0.88; Zn -0.29 1.99 -1.03; Zn 0.28 -2.53 0.13; In 0.28 -0.76 -2.71; Zn -2.75 0.85 0.40; O 1.65 2.30 -0.75; O -1.76 -2.45 0.56; O -0.50 1.31 -2.95; Zn 3.07 1.28 0.12; O 0.38 -2.47 2.21; O 2.99 -0.07 1.57; Zn -2.72 -1.78 -0.93; In -1.54 -1.62 2.54; Zn 0.26 2.29 2.48; O -1.91 -1.06 -2.63", "imaginary_wavenumber_cm⁻¹": 104}, "end": {"hydrogen_is": "a hydroxyl", "hydrogen": [{"nearest_O_Å": 0.976, "next_O_Å": 1.95, "between_those_O_Å": 2.73, "nearest_O's_metals": "Zn at 1.94 Å (3 O), Zn at 2.15 Å (5 O), In at 2.18 Å (5 O)", "Bader_charge_e": 0.57}]}, "end_over_the_start_eV": {"r²SCAN": 0.81, "HSE06": 0.85, "DD-PBE0": 0.85, "HISS": 0.94, "HSE06, relaxed": 0.85}, "barrier_eV": {"r²SCAN": 1.13, "HSE06": 1.22, "DD-PBE0": 1.23, "HISS": 1.39, "HSE06, relaxed": 1.23}, "barrier's_range_across_methods": {"eV": 0.26, "percent_of_their_mean": 21}, "zero-point_change_eV": -0.08, "rates": {"100 °C": {"prefactor_THz": 57.0, "log10_of_the_rate_per_second": {"r²SCAN": -1.5, "HSE06": -2.8, "DD-PBE0": -2.8, "HISS": -5.1, "HSE06, relaxed": -2.9}, "range_in_decades": 3.6, "H's_rate_over_D's": 1.1}, "250 °C": {"prefactor_THz": 43.0, "log10_of_the_rate_per_second": {"r²SCAN": 2.8, "HSE06": 1.8, "DD-PBE0": 1.8, "HISS": 0.2, "HSE06, relaxed": 1.8}, "range_in_decades": 2.6, "H's_rate_over_D's": 1.1}, "400 °C": {"prefactor_THz": 39.0, "log10_of_the_rate_per_second": {"r²SCAN": 5.1, "HSE06": 4.4, "DD-PBE0": 4.4, "HISS": 3.2, "HSE06, relaxed": 4.4}, "range_in_decades": 2.0, "H's_rate_over_D's": 1.1}}}, {"hop": "the proton moves to another O", "saddles_on_the_way": 2, "H_moves_Å": [2.88], "film's_change": {"furthest_move": "O by 0.47 Å", "bonds_broken": "1 Zn–O", "bonds_made": "1 Zn–O"}, "saddle": {"its_unstable_mode_moves_most": "H", "hydrogen": [{"nearest_O_Å": 1.205, "next_O_Å": 1.27, "between_those_O_Å": 2.43, "nearest_O's_metals": "In at 2.10 Å (5 O), In at 2.16 Å (6 O), Zn at 2.17 Å (5 O)", "Bader_charge_e": 0.58}], "atoms_within_3.5_Å_of_the_moving_H_xyz": "H 0.00 0.00 0.00; O 0.10 0.76 -0.93; O -0.20 -1.09 0.61; In 0.17 -1.26 -1.69; O 1.76 0.92 1.20; Zn -0.16 1.89 1.38; O -1.90 1.13 1.10; Zn -2.05 0.97 -1.00; Zn -1.96 -0.84 1.42; In 1.72 -1.31 1.46; O 2.14 -1.38 -0.79; In 1.84 1.91 -0.72; O -1.93 -0.71 -2.07", "imaginary_wavenumber_cm⁻¹": 1048}, "end": {"hydrogen_is": "a hydroxyl", "hydrogen": [{"nearest_O_Å": 0.98, "next_O_Å": 1.98, "between_those_O_Å": 2.82, "nearest_O's_metals": "Zn at 2.02 Å (4 O), In at 2.17 Å (6 O), In at 2.45 Å (6 O)", "Bader_charge_e": 0.57}]}, "end_over_the_start_eV": {"r²SCAN": 0.85, "HSE06": 0.81, "DD-PBE0": 0.81, "HISS": 0.8, "HSE06, relaxed": 0.81}, "barrier_eV": {"r²SCAN": 1.17, "HSE06": 1.14, "DD-PBE0": 1.14, "HISS": 1.15, "HSE06, relaxed": 1.14}, "barrier's_range_across_methods": {"eV": 0.03, "percent_of_their_mean": 3}, "zero-point_change_eV": -0.08, "rates": {"100 °C": {"prefactor_THz": 200.0, "log10_of_the_rate_per_second": {"r²SCAN": -1.5, "HSE06": -1.1, "DD-PBE0": -1.1, "HISS": -1.2, "HSE06, relaxed": -1.1}, "range_in_decades": 0.5, "H's_rate_over_D's": 4.7}, "250 °C": {"prefactor_THz": 64.0, "log10_of_the_rate_per_second": {"r²SCAN": 2.5, "HSE06": 2.9, "DD-PBE0": 2.8, "HISS": 2.8, "HSE06, relaxed": 2.9}, "range_in_decades": 0.3, "H's_rate_over_D's": 2.9}, "400 °C": {"prefactor_THz": 37.0, "log10_of_the_rate_per_second": {"r²SCAN": 4.8, "HSE06": 5.1, "DD-PBE0": 5.0, "HISS": 5.0, "HSE06, relaxed": 5.1}, "range_in_decades": 0.3, "H's_rate_over_D's": 2.3}}}, {"hop": "the proton moves to another O", "saddles_on_the_way": 1, "H_moves_Å": [1.56], "film's_change": {"furthest_move": "O by 1.06 Å", "move_over_0.5_Å": "2 O", "bonds_broken": "1 Zn–O", "bonds_made": "1 Zn–O"}, "saddle": {"its_unstable_mode_moves_most": "H", "hydrogen": [{"nearest_O_Å": 1.202, "next_O_Å": 1.31, "between_those_O_Å": 2.42, "nearest_O's_metals": "Zn at 2.01 Å (4 O), In at 2.09 Å (6 O), In at 2.15 Å (5 O)", "Bader_charge_e": 0.6}], "atoms_within_3.5_Å_of_the_moving_H_xyz": "H 0.00 0.00 0.00; O 0.74 0.94 -0.12; O -0.31 -1.09 0.66; In 1.52 -0.29 1.46; O -2.61 0.65 0.07; Zn 0.36 2.54 1.03; In 1.43 1.27 -2.07; Zn -2.47 -1.07 0.96; O 0.39 1.26 2.56; O -0.68 1.57 -2.46; O 1.97 -1.08 -2.34; In -2.51 0.58 -1.98; In -0.35 -3.24 0.50; O 3.31 -0.81 0.58; Zn -0.64 -0.29 3.38", "imaginary_wavenumber_cm⁻¹": 1232}, "end": {"hydrogen_is": "a hydroxyl", "hydrogen": [{"nearest_O_Å": 0.986, "next_O_Å": 2.1, "between_those_O_Å": 3.05, "nearest_O's_metals": "Zn at 2.06 Å (4 O), In at 2.14 Å (6 O), In at 2.17 Å (5 O)", "Bader_charge_e": 0.61}]}, "end_over_the_start_eV": {"r²SCAN": 0.79, "HSE06": 0.82, "DD-PBE0": 0.82, "HISS": 0.85, "HSE06, relaxed": 0.82}, "barrier_eV": {"r²SCAN": 1.25, "HSE06": 1.32, "DD-PBE0": 1.33, "HISS": 1.47, "HSE06, relaxed": 1.32}, "barrier's_range_across_methods": {"eV": 0.22, "percent_of_their_mean": 16}, "zero-point_change_eV": -0.14, "rates": {"100 °C": {"prefactor_THz": 2500.0, "log10_of_the_rate_per_second": {"r²SCAN": -1.5, "HSE06": -2.5, "DD-PBE0": -2.5, "HISS": -4.5, "HSE06, relaxed": -2.5}, "range_in_decades": 3.0, "H's_rate_over_D's": 6.5}, "250 °C": {"prefactor_THz": 500.0, "log10_of_the_rate_per_second": {"r²SCAN": 2.7, "HSE06": 2.0, "DD-PBE0": 1.9, "HISS": 0.5, "HSE06, relaxed": 1.9}, "range_in_decades": 2.1, "H's_rate_over_D's": 3.3}, "400 °C": {"prefactor_THz": 240.0, "log10_of_the_rate_per_second": {"r²SCAN": 5.0, "HSE06": 4.5, "DD-PBE0": 4.4, "HISS": 3.4, "HSE06, relaxed": 4.5}, "range_in_decades": 1.6, "H's_rate_over_D's": 2.5}}}, {"hop": "the proton moves to another O", "saddles_on_the_way": 1, "H_moves_Å": [2.26], "film's_change": {"furthest_move": "Zn by 0.42 Å", "bonds_made": "1 Zn–O"}, "saddle": {"its_unstable_mode_moves_most": "H", "hydrogen": [{"nearest_O_Å": 1.206, "next_O_Å": 1.26, "between_those_O_Å": 2.38, "nearest_O's_metals": "Zn at 2.00 Å (5 O), Zn at 2.03 Å (4 O), In at 2.30 Å (6 O), In at 2.52 Å (6 O)", "Bader_charge_e": 0.6}], "atoms_within_3.5_Å_of_the_moving_H_xyz": "H 0.00 0.00 0.00; O -1.00 -0.67 0.00; O 1.02 0.45 0.60; Zn -1.33 0.88 1.23; In 1.20 -1.62 0.79; O -1.04 2.53 0.31; Zn -1.87 -0.95 -1.81; O -0.94 0.51 -2.59; O 1.65 -1.72 -1.57; In -1.06 2.47 -1.74; Zn 0.67 -0.80 -3.03; In 2.62 1.61 1.27; In -2.02 -2.68 0.46; O 0.33 -3.43 0.33; O -0.99 0.86 3.21", "imaginary_wavenumber_cm⁻¹": 1204}, "end": {"hydrogen_is": "a hydroxyl", "hydrogen": [{"nearest_O_Å": 0.973, "next_O_Å": 2.21, "between_those_O_Å": 2.77, "nearest_O's_metals": "Zn at 2.07 Å (5 O), Zn at 2.12 Å (4 O), In at 2.25 Å (6 O)", "Bader_charge_e": 0.58}]}, "end_over_the_start_eV": {"r²SCAN": 0.9, "HSE06": 0.93, "DD-PBE0": 0.94, "HISS": 1.0, "HSE06, relaxed": 0.94}, "barrier_eV": {"r²SCAN": 1.37, "HSE06": 1.4, "DD-PBE0": 1.4, "HISS": 1.49, "HSE06, relaxed": 1.4}, "barrier's_range_across_methods": {"eV": 0.12, "percent_of_their_mean": 9}, "zero-point_change_eV": -0.13, "rates": {"100 °C": {"prefactor_THz": 1500.0, "log10_of_the_rate_per_second": {"r²SCAN": -3.3, "HSE06": -3.7, "DD-PBE0": -3.8, "HISS": -4.9, "HSE06, relaxed": -3.7}, "range_in_decades": 1.7, "H's_rate_over_D's": 6.5}, "250 °C": {"prefactor_THz": 320.0, "log10_of_the_rate_per_second": {"r²SCAN": 1.3, "HSE06": 1.1, "DD-PBE0": 1.0, "HISS": 0.2, "HSE06, relaxed": 1.1}, "range_in_decades": 1.2, "H's_rate_over_D's": 3.4}, "400 °C": {"prefactor_THz": 150.0, "log10_of_the_rate_per_second": {"r²SCAN": 4.0, "HSE06": 3.7, "DD-PBE0": 3.7, "HISS": 3.0, "HSE06, relaxed": 3.7}, "range_in_decades": 0.9, "H's_rate_over_D's": 2.6}}}]}, {"charge": "−1", "start": {"hydrogen_is": "H on metal", "hydrogen": [{"nearest_O_Å": 2.628, "its_metals": "In at 1.86 Å (5 O), In at 1.94 Å (5 O)", "Bader_charge_e": -0.46}]}, "search": "42 relaxations at neighbouring places, 21 NEBs and 27 saddles", "ionising": "It can give electrons to the conduction band, as it becomes a hydroxyl. In r²SCAN the lowest such way found has its top 1.26 eV over the start. That is only an upper bound, and has no rate, since the band lies well over its true edge at this k-point.", "hops": "None with a converged saddle and its electrons trapped all the way was found within about 2.5 eV, which doesn't show that there is none."}], "note_on_the_runs": "A run of rough relaxations has up to four, with the time of all and the steps of the longest.", "run_times": ["rough r²SCAN relaxations of a search, in our DFT code, 9 runs (157 atoms): 62 to 407 s each on 8 vCPUs (AMD EPYC, Intel Xeon).", "rough r²SCAN relaxations of a search, in our DFT code, 7 runs (157 atoms): 145 to 952 s each on 4 vCPUs (AMD EPYC, Intel Xeon).", "rough r²SCAN bands, with their saddles and descents, in our DFT code, 64 runs (157 atoms): 178 to 3,141 s each on 8 vCPUs (AMD EPYC, Intel Xeon).", "r²SCAN saddle search and single point, in our DFT code, 7 runs (157 atoms): 194 to 790 s each on 8 vCPUs (AMD EPYC, Intel Xeon).", "single points in HSE06, DD-PBE0, HISS, with the search for lower states, in our DFT code, 8 runs (157 atoms): 36 to 49 s each on one H100.", "HSE06 saddle search and single point, in our DFT code, 3 runs (157 atoms): 27 to 35 s each on one H100.", "r²SCAN relaxation and single point, in our DFT code, 6 runs (157 atoms): 123 to 395 s each on 8 vCPUs (AMD EPYC, Intel Xeon).", "HSE06 relaxation and single point, in our DFT code, 3 runs (157 atoms): 23 to 26 s each on one H100.", "the whole cell's rough r²SCAN force constants, by finite differences, in our DFT code, 4 runs (157 atoms): 158 to 243 s each on one H100.", "HSE06 saddle search and single point, in our DFT code, 3 runs (157 atoms): 29 to 56 s each on one H200.", "HSE06 relaxation and single point, in our DFT code, 3 runs (157 atoms): 18 s each on one H200.", "the whole cell's rough r²SCAN force constants, by finite differences, in our DFT code, 4 runs (157 atoms): 135 to 146 s each on one H200.", "single points in HSE06, DD-PBE0, HISS, with the search for lower states, in our DFT code, 4 runs (157 atoms): 34 to 39 s each on one H200."]}